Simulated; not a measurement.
{"formula": "PbBr2", "space_group": "Pnma", "property": "the gap's shift by zero-point motion and by warming, and its slope", "method": {"name": "the gap with temperature, starting from the crystal as relaxed in r²SCAN+rVV10", "program": "VASP 6.6.1; our DFT code; the learned potential PET-OMAD; the learned potential PET-MAD", "settings": {"functional": "r2SCAN"}, "run_in": "r²SCAN", "in_general": "Second-order perturbation theory (Allen, Heine and Cardona, non-adiabatic) shifts the ground state's band edges by PBEsol's or r²SCAN's harmonic phonons, corrected for long polar waves. Thermal expansion comes from a learned potential, which relaxes the crystal itself, and its effect from the ground state's method. Anharmonicity, spin–orbit coupling and excitons are omitted. PBE's zero-point shifts mostly lie within 25% of measured ones (Miglio and others, 2020), and slopes are usually too gentle. A run that names no functional takes r²SCAN where the tool allows that for the crystal, and otherwise PBEsol. In our tests on 15 crystals, r²SCAN's zero-point shifts were 40% over measured ones at the median. PBEsol's shifts are ABINIT's or Quantum ESPRESSO 7.5's, with our own pseudopotentials. r²SCAN's are VASP's, from displaced supercells. Our scripts join the sums and work out α, the expansion, supercells' force constants and, outside ABINIT, the longest waves."}, "caution": "Some of these results are doubtful; see the notes after them.", "values": {"zero-point_shift_of_the_gap_with_r²SCAN's_phonons_in_meV": null, "shift_of_the_gap_at_300_K_from_the_static_crystal's_with_r²SCAN's_phonons_in_meV": null, "change_of_the_gap_with_temperature_near_300_K_with_r²SCAN's_phonons_in_meV/K": null, "change_of_the_gap_with_temperature_near_300_K_at_a_fixed_lattice_with_r²SCAN's_phonons_in_meV/K": -1.487, "zero-point_shift_of_the_gap_at_a_fixed_lattice_with_r²SCAN's_phonons_in_meV": -191, "shift_of_the_gap_at_300_K_at_a_fixed_lattice_with_r²SCAN's_phonons_in_meV": -549, "band_gap_at_300_K_with_r²SCAN's_phonons_in_eV": null, "Fröhlich_coupling_α_of_the_more_strongly_coupled_carrier_with_r²SCAN's_phonons": 6.1}, "structure": {"cell": {"a": 8.004, "b": 4.725, "c": 9.581}, "sites": [["Pb", "4c", 0.2344, 0.25, 0.0895], ["Br", "4c", 0.0172, 0.25, 0.8384], ["Br", "4c", 0.1419, 0.25, 0.4206]], "relaxed_in": "r²SCAN+rVV10", "starting_structure": "a measured one from the Crystallography Open Database"}, "notes_on_the_results": {"notes": ["The gap with temperature, by the non-adiabatic theory of Allen, Heine and Cardona in VASP, with r²SCAN's electrons and harmonic phonons in the ground state's own cell. Between the ground state's band edges this calculation has a gap of 3.58 eV.", "At a fixed lattice, zero-point motion moves the valence edge (at a point near k = (0.39, 0.45, 0.03)) by +107 meV and the conduction edge (at a point near k = (0.37, 0, 0.41)) by −84, and so the gap by −191. At 300 K these are +330, −219 and −549 meV.", "For comparison, the long-range field of polar phonons alone would bind a hole by 96 meV (α = 6.1, with ⟨√m⟩² = 1.9 electron masses), and an electron by 57 meV (α = 3.6, with ⟨√m⟩² = 0.68 electron masses). That is Fröhlich's αħω, with ε∞ = 5.6, ε₀ = 32.1 and a mean polar phonon of 16 meV. The Born charges and ε∞ are by perturbation theory in our DFT code, with r²SCAN.", "The phonons' mean energy is 10 meV. The atoms' root mean square displacements along one axis at 0 and 300 K are, in pm: Br 5.2 and 14.8; Pb 4.5 and 16.8.", "The crystal distorts, or has imaginary modes at rest or under a slight strain, in the learned potential PET-OMAD, which relaxes the structure in place of DFT. The thermal expansion is left out, since in the learned potential PET-MAD, which relaxes the structure in place of DFT, the crystal's phonons, averaged over its pulls and pushes, have an imaginary mode of 11i cm⁻¹. It may be unstable, or turn so under a slight strain, but a potential can also invent such a mode.", "Without the expansion there are no totals. At a fixed lattice, the gap changes by −1.487 meV/K near 300 K.", "The phonons were calculated in one supercell, of 96 atoms and with one wave vector for its electrons, and interpolated to a mesh of 10×18×8, with a correction for longer polar waves. Halving that mesh moves the shifts at 0 and 300 K by 32 and 15 meV, and the slope by 0.20 meV/K, so they are rough. Another valley lies close to the valence edge, and may shift differently. A hole couples so strongly that it may well trap itself, which this theory leaves out. The sum's broadening, of 20 meV, makes the polar phonons' part of the slope a tenth or two too steep. The valence edge's shift was taken 0.02 Å⁻¹ from it, at the nearest point that the sums' meshes hold, which makes it less sure. The conduction edge's shift was taken 0.07 Å⁻¹ from it, at the nearest point that the sums' meshes hold, which makes it less sure. Spin–orbit coupling is left out, which with Pb can change an edge and its shift."]}, "run_times": {"this_calculation": ["Our DFT code, r²SCAN single point (12 atoms, 45 k-points): 7 s on 4 vCPUs (AMD EPYC).", "Our DFT code, r²SCAN DFPT permittivity and Born charges with their ground state (12 atoms, 45 k-points, 96-point k-mesh for the field's response in a reduced basis): 2.6 min on 16 vCPUs (Intel Xeon).", "The learned potential PET-OMAD, relaxation, and quasi-harmonic phonons in supercells (12-atom unit cell): 79 s on 4 vCPUs (AMD EPYC).", "The learned potential PET-MAD, relaxation, and quasi-harmonic phonons in supercells (12-atom unit cell): 1.9 min on 4 vCPUs (AMD EPYC).", "Our DFT code, r²SCAN+rVV10 single point with band energies, 6 runs (12 atoms, 45 k-points): from 8 s (bands at 1 k-point) to 12 s (bands at 15 k-points) on 4 vCPUs (AMD EPYC), summing to 62 s."]}}